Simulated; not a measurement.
{"formula": "Ca3Ga2Ge3O12", "space_group": "Ia-3d", "property": "effective masses", "method": {"name": "r²SCAN without spin–orbit coupling or phonons, as the bare bands' conductivity masses, averaged over each edge's carriers at 300 K", "program": "The DFT code and BoltzTraP2 26.3.1", "known_error": "We have no test on bands as narrow as its holes', whose masses depend strongly on the functional, and whose real carriers often hop as small polarons, while in our tests the electrons' masses of 12 semiconductors were 8% off HSE06's."}, "notes": ["The distance to the next band is the least at one k-point, among the states within 0.1 eV of the edge.", "The remaining notes are on the crystal's structure and ground state.", "The gap in r²SCAN is typically 20 to 30% too narrow, by our tests."], "values": {"electron_mass_mₑ": 0.36, "electron_density_of_states_mass_mₑ": 0.35, "effective_density_of_conduction_states_at_300_K_per_cm3": 5.3e+18, "conduction_bottom_at": "Γ", "distance_to_the_next_conduction_band_eV": 2.07, "hole_mass_mₑ": 4.9, "hole_density_of_states_mass_mₑ": 7.9, "effective_density_of_valence_states_at_300_K_per_cm3": 5.6e+20, "valence_top_at": "Γ", "distance_to_the_next_valence_band_eV": 0.0}, "structure": {"cell": {"a": 12.254}, "sites": [["Ca", "24c", 0.125, 0, 0.25], ["Ga", "16a", 0, 0, 0], ["Ge", "24d", 0.375, 0, 0.25], ["O", "96h", 0.0335, 0.0503, 0.6507]], "relaxed_in": "r²SCAN", "starting_structure": "a measured one from the Crystallography Open Database"}, "ground_state": {"method": "r²SCAN", "program": "dft", "energy_above_hull_meV_per_atom": 0, "magnetic_order": "none"}, "notes_on_the_results": {"notes": ["Three bands meet at the valence top, to within 5 meV."]}, "run_times": {"this_property": ["r²SCAN single point with band energies, 7 runs (80 atoms, 3×3×3 k-mesh): from 18 s (bands at 8 k-points) to 5.7 min (bands at 320 k-points) on 16 vCPUs (AMD EPYC), summing to 14 min.", "BoltzTraP2, band interpolation and Boltzmann transport (80 atoms, 26 bands, 104 irreducible k-points): 8 s on 4 vCPUs (AMD EPYC).", "Together these used 3.8 vCPU-hours."]}}